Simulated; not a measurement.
{"formula": "Ca2FeRhO6", "space_group": "P-1", "property": "relaxed structure and formation energy", "method": {"name": "r²SCAN+U (U = 2.5 eV on Fe)", "program": "dft", "known_error": "On oxides and halides with a U in our tests, it missed measured formation enthalpies by 0.03 eV per atom and volumes by 1% on average. Its competing phases and elements may have used any of our builds. Put on one zero, their energies agreed within 0.13 meV per atom in nine of ten, but about one magnetic run in fifty ended in another state."}, "notes": ["A learned potential took the relaxation's first steps, and DFT finished it. No distortion of lower symmetry was looked for, except any that an order of spins or orbitals brings, so the crystal may be unstable against one.", "The hull is built from a list of measured and predicted phases of these elements, in the same method. Most of those were relaxed by a learned potential and then loosely by DFT, which in a few left the potential's cell as it was.", "The energies of the metals with a U, and of O₂, F₂ and Cl₂, each have a shift that is fitted to measured formation enthalpies.", "The states at the Fermi level are averaged over about 0.1 eV.", "A label such as Ca1 counts that element's sites, in the structure's order.", "The crystal's structure is within 0.1 Å of space group C2/m.", "The formation energy is relative to fcc Ca, Fe's fitted energy, fcc Rh and O₂'s fitted energy.", "The calculation leaves out spin–orbit coupling, which is strong on Rh, and can change or remove the moments, and with them the order and any gap.", "r²SCAN+U can choose the wrong magnetic order, or give one to a crystal that really has none."], "caution": "Some of these results are doubtful; see the notes after them.", "structure": {"cell": {"a": 5.399, "b": 5.42, "c": 9.364, "alpha": 73.5, "beta": 73.66, "gamma": 60.81}, "sites": [["Ca", "2i", 0.1367, 0.1129, 0.6223], ["Ca", "2i", 0.3582, 0.3921, 0.8727], ["Fe", "1a", 0, 0, 0], ["Fe", "1h", 0.5, 0.5, 0.5], ["Rh", "2i", 0.2526, 0.2489, 0.2485], ["O", "2i", 0.1076, 0.5921, 0.0958], ["O", "2i", 0.143, 0.6511, 0.6496], ["O", "2i", 0.2262, 0.0293, 0.1249], ["O", "2i", 0.2864, 0.4618, 0.3723], ["O", "2i", 0.3431, 0.8536, 0.8446], ["O", "2i", 0.3968, 0.9018, 0.3992]], "relaxed_in": "r²SCAN+U (U = 2.5 eV on Fe)", "before_relaxation": {"source": "a calculated one from the Alexandria database", "space_group": "R-3", "cell": {"a": 5.548, "c": 13.198}, "sites": [["Ca", "6c", 0, 0, 0.252], ["Fe", "3a", 0, 0, 0], ["Rh", "3b", 0, 0, 0.5], ["O", "18f", 0.0041, 0.419, 0.2506]]}}, "values": {"formation_energy_eV_per_atom": -2.098, "energy_above_hull_meV_per_atom": 26, "band_gap_eV": 0.0, "states_at_fermi_level_per_eV_per_atom": 0.32, "unenhanced_sommerfeld_coefficient_mJ_per_K2_per_mol_of_atoms": 0.74, "density_g_per_cm3": 4.92, "volume_Å3_per_atom": 11.3, "magnetic_order": "ferrimagnetic", "kind_of_order_is_decided_in_this_method": true, "net_moment_μB_per_formula_unit": 2.0, "dimensions_of_bonding": 3, "is_polar": false, "nearest_neighbours_Å": {"Rh–O": 1.94, "Fe–O": 1.97, "Ca–O": 2.29}, "neighbours": {"Ca1 and Ca2": "12 O (5 at 2.29 to 2.43 and 7 at 2.75 to 3.18 Å) [distorted CaO₁₂ cuboctahedron]", "Fe1 and Fe2": "6 O at 1.97 to 2.00 Å [FeO₆ octahedron, angles 86 to 94°]", "Rh": "6 O (1 at 1.94, 4 at 1.95 and 1 at 1.96 Å) [RhO₆ octahedron, angles 87 to 93°]", "O1, O2 and O6": "1 Rh at 1.94 to 1.95 Å, 1 Fe at 1.97 to 1.99 Å (Rh–O–Fe 156 to 159°) and 4 Ca (2 at 2.37 to 2.43 and 2 at 2.97 to 3.11 Å)", "O3 and O4": "1 Rh at 1.95 Å, 1 Fe at 1.99 to 2.00 Å (Rh–O–Fe 149 to 151°) and 3 Ca (1 at 2.29 to 2.32 and 2 at 2.75 to 2.80 Å)", "O5": "1 Rh at 1.96 Å, 1 Fe at 1.97 Å (Rh–O–Fe 154°) and 2 Ca at 2.38 and 2.40 Å"}, "shortest_distances_of_other_pairs_Å": {"Ca–Rh": 3.25, "Ca–Fe": 3.28, "Ca–Ca": 3.74, "Fe–Rh": 3.8}, "lowest_mixture_of_other_formulas": [{"formula": "Ca5Rh3O12", "space_group": "P-62m", "share_of_atoms": 0.667, "formation_energy_eV_per_atom": -2.201, "structure_is_from": "our own calculations"}, {"formula": "Fe2O3", "space_group": "R-3c", "share_of_atoms": 0.167, "formation_energy_eV_per_atom": -1.703, "structure_is_from": "the Materials Project"}, {"formula": "CaFeO3", "space_group": "Pnma", "share_of_atoms": 0.167, "formation_energy_eV_per_atom": -2.231, "structure_is_from": "the Materials Project"}], "energy_above_that_mixture_meV_per_atom": 26}, "notes_on_the_results": {"notes": ["The crystal's relaxation began in space group R-3 with 10 atoms in the primitive cell, and didn't keep that symmetry.", "Through its 12 O, each Ca shares faces with 6 Ca, 4 Fe and 4 Rh, and corners with 12 Ca. Through its 6 O, each Fe shares faces with 8 Ca, and corners with 6 Rh. Through its 6 O, Rh shares faces with 8 Ca, and corners with 6 Fe.", "Another structure of this formula, one from Alexandria in space group P2_1/c, lies 19 meV per atom below the crystal. That structure has a formation energy of −2.116 eV per atom and 11.2 Å³ per atom, and is listed with 20 atoms in its primitive cell. On its own mesh of k-points, that structure's gap is 0.1 eV in r²SCAN+U (a full calculation may find another magnetic order, and a gap that differs by about 1 eV).", "Occupations of the d shells' natural orbitals, out of 1 for each spin, with U = 2.5 eV on Fe: Fe2, majority 1.00 × 3, 0.97 × 2 and minority 0.25, 0.24, 0.14 × 2, 0.12; Fe1, majority 1.00 × 2, 0.99, 0.97, 0.96 and minority 0.26, 0.25, 0.12 × 2, 0.11.", "The electrons with a U may settle in several states, and this is the lowest that a search found in this cell.", "The crystal comes out as a metal with its U, which suits insulators: a U favours moments, and an order of charges or orbitals that would open a gap can be missed."]}, "run_times": {"relaxation_and_ground_state": ["The learned potential PET-OMat, first guess at the structure, which DFT may not use (10 atoms): 13 s on 4 vCPUs (AMD EPYC).", "r²SCAN+U single point, 10 runs (10 atoms): from 9 s (98 k-points, spin-polarised) to 20 s (108 k-points, spin-polarised) on 4 vCPUs (AMD EPYC), summing to 2.2 min.", "r²SCAN+U single point, 30 runs (spin-polarised): from 8 s (10 atoms, 8×8×8 k-mesh, light settings) to 2.8 min (40 atoms, 250 k-points) on 16 vCPUs, summing to 14 min.", "r²SCAN+U search for the lowest filling of the orbitals, 2 runs (10 atoms, 3×3×3 k-mesh, spin-polarised, light settings): 9 to 16 s each on 4 vCPUs (AMD EPYC).", "r²SCAN+U search for the lowest filling of the orbitals (40 atoms, 8 k-points, spin-polarised, light settings): 23 s on 16 vCPUs (AMD EPYC).", "r²SCAN+U relaxation, 14 runs (spin-polarised): from 15 s (10 atoms, 7×7×7 k-mesh, 5 steps) to 3.5 min (40 atoms, 84 k-points, 13 steps) on 16 vCPUs (AMD EPYC), summing to 23 min.", "r²SCAN+U single point with band energies, 3 runs (20 atoms, 450 k-points, spin-polarised): from 53 s (bands at 30 k-points) to 60 s (bands at 436 k-points) on 16 vCPUs (AMD EPYC), summing to 2.9 min.", "Together these used 11 vCPU-hours."]}}